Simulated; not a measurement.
{"formula": "Zr4O5N2", "space_group": "I4cm", "property": "Pockels effect", "method": {"name": "r²SCAN perturbation theory for χ⁽²⁾, the Raman tensors, the Born charges and the vibrations at Γ, in a clamped cell at 0 K and at low optical frequency", "program": "The DFT code, with our own scripts for combining those by Veithen, Gonze and Ghosez's formula", "known_error": "In our tests on ten bulk crystals with gaps over 1.5 eV in r²SCAN, a main entry was typically 16% from the measured one and 0.6 to 1.3 times it, but three or four times off against films of AlN and GaN, and other entries were rougher."}, "notes": ["r is in Voigt's notation, with x, y and z along a, b and c. Symmetry gives the entries that aren't listed, and all change sign in the inverted crystal.", "Each largest value is over all polarisations of the light and directions of the field. The field's sense, which isn't given, is the one that makes r positive, and its parts' signs follow that.", "A field E changes the refractive index n by −n³rE/2.", "The remaining notes are on the crystal's structure and ground state.", "The gap in r²SCAN is typically 20 to 30% too narrow, by our tests."], "caution": "The crystal's structure or ground state is in some doubt; see the notes after the results.", "structure": {"cell": {"a": 10.21, "c": 10.089}, "sites": [["Zr", "4a", 0, 0, 0], ["Zr", "4b", 0.5, 0, 0.0346], ["Zr", "8c", 0.229, 0.729, 0.0233], ["Zr", "16d", 0.0297, 0.2443, 0.2508], ["O", "8c", 0.122, 0.622, 0.1802], ["O", "16d", 0.1036, 0.137, 0.6262], ["O", "16d", 0.1169, 0.1495, 0.8808], ["N", "8c", 0.1105, 0.6105, 0.8914], ["N", "8c", 0.1365, 0.6365, 0.6127]], "relaxed_in": "r²SCAN", "starting_structure": "a calculated one from the Materials Project"}, "values": {"largest_r_pm_per_V": 0.57, "largest_n3r_pm_per_V": 8.33, "largest_n3r_over_the_permittivity_along_the_field_pm_per_V": 0.33, "of_the_largest_r": {"light_polarised": "at θ = 90° from z, at any φ", "field": "along c", "electrons_part_pm_per_V": 0.18, "ions_part_pm_per_V": 0.39, "clamped_permittivity_along_the_field": 25.3, "vibrations_that_give_most": [{"frequency_cm-1": 325, "part_pm_per_V": -0.53, "kinetic_energy": "69% on O and 26% on Zr"}, {"frequency_cm-1": 287, "part_pm_per_V": 0.46, "kinetic_energy": "79% on O and 21% on Zr"}, {"frequency_cm-1": 463, "part_pm_per_V": 0.43, "kinetic_energy": "67% on N and 28% on O"}]}, "r_pm_per_V": {"r13": -0.57, "r33": -0.4, "r51": -0.21}, "electrons_parts_pm_per_V": {"r13": -0.18, "r33": -0.28, "r51": -0.18}, "ions_parts_pm_per_V": {"r13": -0.39, "r33": -0.12, "r51": -0.04}, "refractive_indices_for_light_polarised": {"across c": 2.445, "along c": 2.443}}, "ground_state": {"method": "r²SCAN", "program": "dft", "energy_above_hull_meV_per_atom": 1, "magnetic_order": "none"}, "notes_on_the_results": {"notes": ["The electrons' response keeps r²SCAN's own gap, which is about 2.8 eV on its k-mesh, though a mesh can miss the band edges. The cell is clamped, as above its acoustic resonances, so the part that a piezoelectric strain adds is left out.", "The product n³r is largest for about the same light and field as r.", "The ratio of n³r to the clamped permittivity along the field is largest for about the same light and field as r.", "The remaining notes are on the crystal's structure and ground state.", "Learned potentials relaxed some other structures of this formula and put them higher, and DFT didn't calculate them, so one may still be lower."]}, "run_times": {"this_property": ["r²SCAN DFPT Raman tensors and χ⁽²⁾ with their ground state (44 atoms, 3×3×3 k-mesh, further k-points of its own for the field's response): 4.7 min on 16 vCPUs (Intel Xeon).", "r²SCAN DFPT Γ-point phonons, permittivity and Born charges with their ground state (44 atoms, 3×3×3 k-mesh, further k-points of its own for the field's response): 6.0 min on 4 vCPUs (AMD EPYC 9R45).", "Together these used 99 vCPU-minutes."]}}